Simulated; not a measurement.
{"formula": "MgHfZr2N", "space_group": "P4/mmm", "property": "optical response and colour of a metal", "method": {"name": "r²SCAN", "program": "dft", "known_error": "In our tests on 21 metals, its reflectance near 633 nm missed the measured one by 4 percentage points in the median, but by 19 to 28 in copper, TiN and AuAl₂, and in an earlier test by 38 in VN."}, "notes": ["The spectrum is that of independent particles, without local fields or spin–orbit coupling. The free electrons' damping isn't calculated, but taken as 0.1 eV. The transitions between bands are smeared by 0.1 eV, and their lifetimes, which would smooth peaks and dips, are left out.", "A reflectance is a flat surface's at normal incidence, and the colour is that of its mirror reflection in daylight. They and ε are means over polarisations. The film is free-standing and has that mean ε, and the sunlight is AM1.5G. The sphere is far smaller than the wavelength, and a value for a range is a mean over photon energy. The dip is the lowest clear local minimum from 390 to 750 nm, and its place is only rough.", "The lowest plasmon is taken as the first energy at which ε₁ rises through zero with an ε₂ under 2, or under 5 if that zero is sharp. The strongest peak of energy loss can lie far higher. Over 8 eV ε₁ often grazes zero, so the plasmon can be many eV wide, and another zero could have counted. Its energy hasn't been tested against measurement."], "values": {"unscreened_plasma_energy_of_free_electrons_eV": 3.74, "least_unscreened_plasma_energy_over_polarisations_eV": 3.54, "polarisation_of_plasmon_and_onset": "none, as they are those of the mean ε", "lowest_plasmon_eV": 16.13, "interband_onset_eV": null, "reflectance_percent": {"450 nm": 50, "550 nm": 47, "633 nm": 51, "650 nm": 52}, "permittivity_at_633_nm": {"ε1": 1.6, "ε2": 18}, "dip_in_reflectance": {"wavelength_nm": 560, "reflectance_percent": 46}, "interband_ε2": {"0.5 eV": 25, "0.75 eV": 29, "1 eV": 29, "1.25 eV": 23, "1.5 eV": 19, "2 eV": 17, "3 eV": 14, "5 eV": 6.1}, "colour_CIELAB": {"L*": 75, "a*": 0, "b*": -2, "C*": 2}, "sunlight_absorbed_by_an_opaque_piece_percent": 47, "daylight_through_a_10_nm_film_percent": 25, "width_of_hyperbolic_range_eV": 0.0, "absorption_of_a_small_sphere_in_water_um2_per_um3": {"400 to 700 nm": 15, "700 to 1350 nm": 5.7}, "mean_interband_ε2_from_800_to_2500_nm": 26}, "structure": {"cell": {"a": 4.551, "c": 4.397}, "sites": [["Mg", "1a", 0, 0, 0], ["Hf", "1c", 0.5, 0.5, 0], ["Zr", "2e", 0, 0.5, 0.5], ["N", "1d", 0.5, 0.5, 0.5]], "relaxed_in": "r²SCAN", "starting_structure": "a calculated one from the Alexandria database"}, "ground_state": {"method": "r²SCAN", "program": "dft", "energy_above_hull_meV_per_atom": 65, "magnetic_order": "none"}, "notes_on_the_results": {"notes": ["The free electrons' plasma energy is 3.74 eV (3.8 across c and 3.5 along c). The mean ε₁ first rises through zero at 0.70 eV, but with an ε₂ of 34 that is too damped to count as a plasmon. The lowest zero that is sharp, or has little loss, is the plasmon at 16.13 eV.", "Up to 8 eV, the mean ε₂ of the transitions between bands has local peaks of 29 at 0.7 eV, 20 at 2.4 eV and 7.4 at 6.9 eV. It is already over 1 at 0.3 eV, the lowest energy that is looked at, so no onset is given. A clear window, in which it stays under 1 just above the plasmon, is looked for only where the plasmon lies under 5 eV.", "At 633 nm, depending on the polarisation, it reflects 52% across c and 48% along c, a contrast of 4 points.", "Between 0.5 and 5 eV, a small sphere of it in water absorbs with its most prominent peak at 4.52 eV, where its cross-section for each volume is 89 μm² per μm³ and ε is −2.5 + 4.9i for the polarisation that absorbs most. The sphere's plasmon needs ε₁ near −3.5 and a small ε₂.", "From 2.65 eV to 3.13 eV, ε₁ is negative for one polarisation and positive for another, and that is the widest of several such stretches. But to count as hyperbolic it has to be larger in size than ε₂ in both, and no such range is 0.05 eV wide. Within that stretch it comes nearest at 2.82 eV, where ε is −1.2 + 14i across c and 1.2 + 14i along c."]}, "run_times": {"this_property": ["r²SCAN single point with independent-particle optics (5 atoms, 640 k-points, 320-point k-mesh for the optics, 76 bands, k·p interpolation between the k-points): 34 s on 4 vCPUs (AMD EPYC)."]}}